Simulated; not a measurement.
{"formula": "ScIrSn", "space_group": "P-62m", "property": "Bader charges", "method": {"name": "r²SCAN, with Bader's analysis of the density", "program": "our DFT code", "known_error": "In our tests on over 100 crystals, our DFT code's and VASP's mean charges of an element differed by 0.01 e in the median, and by about 0.3 e at most, in perchlorates, where our DFT code's match a calculation with all the electrons."}, "notes": ["Sites are numbered by element in the order of the structure's list, and are given only where an element's atoms differ by 0.05 e or more.", "A Bader charge is not an oxidation state: in a salt it's usually smaller, and in an alloy it also counts how the atoms share the space.", "Our own script averages the atoms' charges, and gives any maximum of the density on a bond between two like atoms of a non-metal or metalloid to those atoms.", "Electrons between the atoms, as in an electride, count as an atom's unless the density has a maximum there.", "The values leave out spin–orbit coupling."], "values": {"mean_charges_e": {"Sc": 1.62, "Ir": -1.77, "Sn": 0.15}, "charges_of_unlike_sites_e": {"Ir1": -1.6, "Ir2": -1.85}, "mean_basin_volumes_Å3": {"Sc": 10.7, "Ir": 25.5, "Sn": 20.2}}, "structure": {"cell": {"a": 7.518, "c": 3.46}, "sites": [["Sc", "3f", 0.3944, 0, 0], ["Ir", "1a", 0, 0, 0], ["Ir", "2d", "1/3", "2/3", 0.5], ["Sn", "3g", 0.7244, 0, 0.5]], "relaxed_in": "r²SCAN", "starting_structure": "a calculated one, made by putting other elements into a structure from the Materials Project or the Crystallography Open Database and relaxing it with the learned potential PET-OMat"}, "ground_state": {"method": "r²SCAN", "program": "our DFT code", "energy_above_hull_meV_per_atom": 0, "magnetic_order": "none"}, "run_times": {"this_property": ["Our DFT code, r²SCAN single point with Bader charges (9 atoms, 686 k-points): 36 s on 4 vCPUs (AMD EPYC)."]}}